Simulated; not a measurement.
{"formula": "CuGaBrCl3", "space_group": "P1", "property": "spin–orbit splittings at the band edges", "method": {"name": "r²SCAN with spin–orbit coupling", "program": "dft", "known_error": "In our tests on 11 semiconductors with no atom heavier than tellurium, r²SCAN's split-off energies were typically 5% under the measured ones (in Carrier and Wei, arXiv:cond-mat/0403409), while its gaps are usually too narrow, and its spin splittings have had only one test against measurement (Sakano et al., arXiv:1205.3005)."}, "notes": ["The bands, and so the gap, were made self-consistent with spin–orbit coupling, with no atom moved.", "Coordinates of k are in the reciprocal axes of the conventional cell.", "The remaining notes are on the crystal's structure and ground state.", "r²SCAN binds monovalent Cu in halides too weakly against divalent Cu and the metal, by 0.3 to 0.5 eV for each Cu atom in our tests against measurement. So it makes the real CuCl, CuBr and CuI unstable, and halides with less Cu too stable.", "r²SCAN+rVV10 puts Cu's and Ag's filled d levels too high, so such a compound's gap is typically 1 to 2 eV too narrow, and can close."], "structure": {"cell": {"a": 5.367, "b": 5.351, "c": 6.341, "alpha": 65.41, "beta": 66.13, "gamma": 90.4}, "sites": [["Cu", "1a", 0, 0, 0], ["Ga", "1a", 0.7646, 0.2513, 0.4912], ["Br", "1a", 0.3955, 0.8615, 0.7453], ["Cl", "1a", 0.1255, 0.1408, 0.2469], ["Cl", "1a", 0.6435, 0.6071, 0.2458], ["Cl", "1a", 0.8793, 0.3727, 0.7369]], "relaxed_in": "r²SCAN+rVV10", "starting_structure": "a calculated one from the Open Quantum Materials Database"}, "values": {"r²SCAN_gap_without_the_coupling_eV": 2.33, "r²SCAN_gap_with_the_coupling_eV": 2.29, "valence_top_at": "zone-boundary point k = (0.5, 0.5, 0.5)", "conduction_bottom_at": "Γ", "valence_spin_splitting_meV": 0, "valence_spin_splitting_coefficient_α_eV_Å": 0.05, "conduction_spin_splitting_meV": 0, "conduction_spin_splitting_coefficient_α_eV_Å": 0.07}, "ground_state": {"method": "r²SCAN+rVV10", "program": "dft", "energy_above_hull_meV_per_atom": 2, "magnetic_order": "none"}, "notes_on_the_results": {"notes": ["Without the coupling, neither edge is a threefold level that lies clear of the other bands, so no split-off energy is given.", "Spins at the valence edge: the band's two branches lie within 1 meV of each other. Near the zone-boundary point k = (0.5, 0.5, 0.5) they part by 2αk, with a linear coefficient α of 0.05 eV Å along [2 −1 1] and next to nothing across it. The spins keep mostly to one axis, roughly along [3 −2 0]. Their component along it makes up 96% of their squared length, with each direction of k weighted by its splitting squared. Rashba's pattern makes up 18% of the spins' squared length, with the same weights.", "Spins at the conduction edge: the band's two branches lie within 1 meV of each other. Near Γ they part by 2αk, with a linear coefficient α of 0.07 eV Å roughly along [0 1 −3], 0.06 roughly along [3 −1 −1], and next to nothing at right angles to both. The spins circle round the point at right angles to k, in Rashba's pattern. Their component along any one axis makes up at most 61% of their squared length, with each direction of k weighted by its splitting squared. Rashba's pattern makes up 97% of the spins' squared length, with the same weights."]}, "run_times": {"this_property": ["r²SCAN single point, 2 runs (6 atoms): 11 s (72 k-points) and 30 s (294 k-points) on 4 vCPUs (AMD EPYC).", "r²SCAN single point with band energies (6 atoms, 72 k-points, bands at 245 k-points): 7 s on 16 vCPUs (AMD EPYC).", "r²SCAN single point with band energies (6 atoms, 72 k-points, bands at 29 k-points): 11 s on 4 vCPUs (AMD EPYC).", "r²SCAN+SOC single point with band energies (6 atoms, 72 k-points, with a search for the band edges over many further k-points): 17 s on 16 vCPUs (AMD EPYC).", "Together these used 9.9 vCPU-minutes."]}}